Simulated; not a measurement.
{"series": "Permittivity and gap: rutile TiO₂, as a (hkl) film clamped to the lattice of RhO₂", "what_changes": "the film's plane", "about": "These values are gathered from the members' own records, and the series may have further members that aren't given here. A pair of members is compared in the methods that have both. The methods disagree on it if two put it in opposite orders, each by more than any stated margin, and it's otherwise too close to tell if one is within that margin. Signs are counted likewise. A percentage is null where the mean size is within the margin. Agreement between methods doesn't show that they're right.", "quantities": [{"quantity": "1000 over the static permittivity normal to the film", "methods_and_checks": ["DFT in VASP at 0 K, in small ordered cells, from structures that the learned potential PET-MAD proposed. Each functional has its own relaxations. A ferroelectric cell's permittivity is that of one frozen domain. So a dopant or strain that makes it more polar can lower it here, and yet raise it at room temperature, by bringing the Curie point nearer. No such permittivity has a check against measurements. Of the checks against measurements that bear on such cells, r²SCAN+rVV10 passed 1 and missed 3, as the members' records say. Undoped rutile TiO₂ is much too soft here. Its permittivity in r²SCAN+rVV10 is about 270 along a and 440 along c, against a measured 90 and 167 at room temperature, and 115 and 251 at 4 K (Samara and Peercy). So it probably turns polar too readily with strain or dopants. In PBEsol even the stress-free crystal distorts, by its vibration at (½, ½, ¼), which the real one doesn't."], "members": [{"r²SCAN+rVV10": 4.0, "PBEsol": 2.6, "LDA": 4.9}, {"note": "By formal charges, its ions' shifts give a polarisation in µC/cm² of 28.2 in r²SCAN+rVV10, 34.5 in PBEsol and 27.6 in the LDA. Its own record lists a doubt.", "r²SCAN+rVV10": 6.7, "PBEsol": 8.8, "LDA": 7.2}, {"note": "Its own record lists a doubt.", "r²SCAN+rVV10": 3.1, "PBEsol": 1.6, "LDA": 4.0}, {"note": "By formal charges, its ions' shifts give a polarisation in µC/cm² of 26 in r²SCAN+rVV10, 32.4 in PBEsol and 25 in the LDA. Its own record lists a doubt.", "r²SCAN+rVV10": 4.3, "PBEsol": 5.8, "LDA": 4.7}, {"note": "In PBEsol a direction is too flat to resolve, so the value may be as low as 0. Its own record lists a doubt.", "PBEsol": 2.1, "LDA": 3.4}]}, {"quantity": "1000 over the mean static permittivity", "methods_and_checks": ["DFT in VASP at 0 K, in small ordered cells, from structures that the learned potential PET-MAD proposed. Each functional has its own relaxations. A ferroelectric cell's permittivity is that of one frozen domain. So a dopant or strain that makes it more polar can lower it here, and yet raise it at room temperature, by bringing the Curie point nearer. No such permittivity has a check against measurements. Of the checks against measurements that bear on such cells, r²SCAN+rVV10 passed 1 and missed 3, as the members' records say. Undoped rutile TiO₂ is much too soft here. Its permittivity in r²SCAN+rVV10 is about 270 along a and 440 along c, against a measured 90 and 167 at room temperature, and 115 and 251 at 4 K (Samara and Peercy). So it probably turns polar too readily with strain or dopants. In PBEsol even the stress-free crystal distorts, by its vibration at (½, ½, ¼), which the real one doesn't."], "members": [{"r²SCAN+rVV10": 5.3, "PBEsol": 3.8, "LDA": 6.1}, {"note": "By formal charges, its ions' shifts give a polarisation in µC/cm² of 28.2 in r²SCAN+rVV10, 34.5 in PBEsol and 27.6 in the LDA. Its own record lists a doubt.", "r²SCAN+rVV10": 7.9, "PBEsol": 10.7, "LDA": 8.2}, {"note": "Its own record lists a doubt.", "r²SCAN+rVV10": 4.5, "PBEsol": 2.8, "LDA": 5.5}, {"note": "By formal charges, its ions' shifts give a polarisation in µC/cm² of 26 in r²SCAN+rVV10, 32.4 in PBEsol and 25 in the LDA. Its own record lists a doubt.", "r²SCAN+rVV10": 6.4, "PBEsol": 8.8, "LDA": 6.5}, {"note": "In PBEsol a direction is too flat to resolve, so the value may be as low as 0. Its own record lists a doubt.", "PBEsol": 2.9, "LDA": 4.2}]}, {"quantity": "the permittivity between fields of ±1 MV/cm normal to the film", "methods_and_checks": ["DFT in VASP at 0 K, in small ordered cells, from structures that the learned potential PET-MAD proposed. Each functional has its own relaxations. Of the checks against measurements that bear on such cells, r²SCAN+rVV10 passed none and missed 1, as the members' records say."], "members": [{"r²SCAN+rVV10": 224.0, "PBEsol": 295.0, "LDA": 193.0}, {"note": "Its own record lists a doubt.", "r²SCAN+rVV10": 156.0, "PBEsol": 116.0, "LDA": 144.0}, {"note": "Its own record lists a doubt.", "r²SCAN+rVV10": 248.0, "PBEsol": 321.0, "LDA": 217.0}, {"note": "Its own record lists a doubt.", "r²SCAN+rVV10": 245.0, "PBEsol": 177.0, "LDA": 222.0}, {"note": "Its own record lists a doubt.", "r²SCAN+rVV10": 332.0, "PBEsol": 397.0, "LDA": 312.0}]}, {"quantity": "the gap, in eV", "methods_and_checks": ["DFT in VASP at 0 K, in small ordered cells, from structures that the learned potential PET-MAD proposed. Each functional has its own relaxations, but for the hybrids and any G₀W₀, which are on the r²SCAN+rVV10 structures. Of the checks against measurements that bear on such cells, HSE06 passed 1 and missed none, as the members' records say."], "members": [{"r²SCAN+rVV10": 2.25, "PBEsol": 1.87, "LDA": 1.86, "HSE06": 3.47, "dielectric-dependent hybrid": 3.03}, {"note": "Its own record lists a doubt.", "r²SCAN+rVV10": 2.37, "PBEsol": 2.06, "LDA": 1.97, "HSE06": 3.55, "dielectric-dependent hybrid": 3.17}, {"note": "Its own record lists a doubt.", "r²SCAN+rVV10": 2.25, "PBEsol": 1.87, "LDA": 1.85, "HSE06": 3.43, "dielectric-dependent hybrid": 3.01}, {"note": "Its own record lists a doubt.", "r²SCAN+rVV10": 2.36, "PBEsol": 2.05, "LDA": 1.96, "HSE06": 3.54, "dielectric-dependent hybrid": 3.15}, {"note": "Its own record lists a doubt.", "r²SCAN+rVV10": 2.25, "PBEsol": 1.9, "LDA": 1.86, "HSE06": 3.46, "dielectric-dependent hybrid": 3.07}]}]}